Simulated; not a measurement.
{"formula": "Zr4MnCu3", "space_group": "P4/mmm", "property": "relaxed structure and formation energy", "method": {"name": "r²SCAN", "program": "dft", "known_error": "On magnetic metals in our tests, it missed measured formation enthalpies by 0.08 eV per atom and volumes by 2% on average. Its competing phases and elements may have used any of our builds. Put on one zero, their energies agreed within 0.13 meV per atom in nine of ten, but about one magnetic run in fifty ended in another state."}, "notes": ["A learned potential took the relaxation's first steps, and DFT finished it. No distortion of lower symmetry was looked for, except any that an order of spins or orbitals brings, so the crystal may be unstable against one.", "The hull is built from a list of measured and predicted phases of these elements, in the same method. Most of those were relaxed by a learned potential and then loosely by DFT, which in a few left the potential's cell as it was.", "In our tests the cohesive energies of 22 transition metals missed by 0.4 eV per atom on average, and a compound carries its elements' errors in proportion.", "The states at the Fermi level are averaged over about 0.1 eV.", "A label such as Zr1 counts that element's sites, in the structure's order.", "The formation energy is relative to ω-Zr (lower in r²SCAN than its usual form), antiferromagnetic δ-Mn (lower in r²SCAN than its usual form) and fcc Cu.", "Our list of phases has no other structure of this formula, so none was compared.", "r²SCAN can give a metal moments that are too large, or that the real one lacks, and can choose the wrong order."], "values": {"formation_energy_eV_per_atom": -0.099, "energy_above_hull_meV_per_atom": 60, "cohesive_energy_eV_per_atom": 4.81, "band_gap_eV": 0.0, "states_at_fermi_level_per_eV_per_atom": 0.61, "unenhanced_sommerfeld_coefficient_mJ_per_K2_per_mol_of_atoms": 1.45, "density_g_per_cm3": 7.14, "volume_Å3_per_atom": 17.75, "magnetic_order": "ferrimagnetic", "kind_of_order_is_decided_in_this_method": true, "net_moment_μB_per_formula_unit": 0.42, "dimensions_of_bonding": 3, "is_polar": false, "nearest_neighbours_Å": {"Zr–Cu": 2.82, "Zr–Mn": 2.9}, "neighbours": {"Zr1": "4 Cu at 2.84 Å, 4 Mn at 2.90 Å and 6 Zr (4 at 3.25, 1 at 3.30 and 1 at 3.55 Å)", "Zr2": "8 Cu (4 at 2.82 and 4 at 2.83 Å) and 6 Zr (4 at 3.25, 1 at 3.29 and 1 at 3.30 Å)", "Mn": "8 Zr at 2.90 Å and 4 Mn at 3.25 Å", "Cu1": "8 Zr at 2.83 Å and 6 Cu (4 at 3.25 and 2 at 3.29 Å)", "Cu2": "8 Zr (4 at 2.82 and 4 at 2.84 Å) and 5 Cu (4 at 3.25 and 1 at 3.29 Å)"}, "shortest_distances_of_other_pairs_Å": {"Mn–Cu": 3.44}, "lowest_mixture_of_other_formulas": [{"formula": "Zr7Cu10", "space_group": "Cmce", "share_of_atoms": 0.409, "formation_energy_eV_per_atom": -0.183, "structure_is_from": "the Materials Project"}, {"formula": "Zr2Cu", "space_group": "I4/mmm", "share_of_atoms": 0.404, "formation_energy_eV_per_atom": -0.128, "structure_is_from": "the Materials Project"}, {"formula": "ZrMn2", "space_group": "P6_3/mmc", "share_of_atoms": 0.188, "formation_energy_eV_per_atom": -0.171, "structure_is_from": "the Materials Project"}], "energy_above_that_mixture_meV_per_atom": 60}, "structure": {"cell": {"a": 3.249, "c": 13.451}, "sites": [["Zr", "2g", 0, 0, 0.1321], ["Zr", "2g", 0, 0, 0.3777], ["Mn", "1c", 0.5, 0.5, 0], ["Cu", "1d", 0.5, 0.5, 0.5], ["Cu", "2h", 0.5, 0.5, 0.2556]], "relaxed_in": "r²SCAN", "before_relaxation": {"source": "a calculated one from the Alexandria database", "space_group": "P4/mmm", "cell": {"a": 3.221, "c": 13.317}, "sites": [["Zr", "2g", 0, 0, 0.1162], ["Zr", "2g", 0, 0, 0.3719], ["Mn", "1c", 0.5, 0.5, 0], ["Cu", "1d", 0.5, 0.5, 0.5], ["Cu", "2h", 0.5, 0.5, 0.2442]]}}, "run_times": {"relaxation_and_ground_state": ["The learned potential PET-OMat, first guess at the structure, which DFT may not use (8 atoms): 7 s on 4 vCPUs (AMD EPYC).", "r²SCAN single point, 5 runs (spin-polarised): from 18 s (8 atoms, 64 k-points) to 2.0 min (16 atoms, 128 k-points, light settings) on 4 vCPUs (AMD EPYC), summing to 4.2 min.", "r²SCAN single point, 5 runs (16 atoms, 128 k-points, spin-polarised, light settings): 44 s to 5.9 min each on 16 vCPUs (AMD EPYC), summing to 16 min.", "r²SCAN relaxation, 7 runs (spin-polarised): from 14 s (8 atoms, 256 k-points, 5 steps) to 1.8 min (32 atoms, 72 k-points, 7 steps) on 16 vCPUs, summing to 4.5 min.", "r²SCAN relaxation (8 atoms, 256 k-points, 5 steps): 21 s on 4 vCPUs (AMD EPYC).", "r²SCAN single point, 15 runs: from 9 s (8 atoms, 256 k-points, light settings) to 2.3 min (16 atoms, 128 k-points, spin-polarised, light settings) on 4 vCPUs (AMD EPYC), summing to 9.4 min.", "r²SCAN single point, 3 runs (spin-polarised): from 35 s (16 atoms, 324 k-points) to 52 s (32 atoms, 64 k-points, light settings) on 16 vCPUs (AMD EPYC), summing to 2.0 min.", "r²SCAN single point with band energies (8 atoms, 676 k-points, bands at 169 k-points, spin-polarised): 18 s on 16 vCPUs (AMD EPYC).", "Together these used 7.1 vCPU-hours."]}}